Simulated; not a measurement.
{"formula": "V2CrGe", "space_group": "P4_2/mmc", "property": "surface energy and work function", "of": {"face": "(1 0 1)", "terminations": ["VCr, with 2 Ge at 0.83 Å beneath it as cut", "2 V, with VCr at 0.84 Å beneath it as cut"]}, "method": {"name": "r²SCAN on a slab", "program": "dft", "known_error": "In our r²SCAN tests on four faces of Fe and Ni, work functions were 0.25 to 1.0 eV too low, and Fe's mean surface energy matched measurement; other magnets' are untested."}, "notes": ["The slab was started in the crystal's magnetic order, and no other was tried at the face.", "The surface stress is rough: in our test on one face of a metal, it went from 0.8 to 1.9 N/m with the mesh and the thickness.", "The moments are sizes, for each element's outermost atoms, however deep those lie. Each is within a sphere whose radius is about 0.4 of its atom's shortest bond, so a change in that bond at the face changes the value by that alone.", "The cut breaks 25.6 V–Cr (2.88 Å), 19.2 V–Ge (2.62 to 2.63 Å), 16.0 V–V (2.38 to 2.87 Å), 6.4 Cr–Ge (2.63 Å) and 3.2 Cr–Cr (2.35 Å) bonds per nm², for the two new faces together.", "The slab's two sides differ, so its energy and stress are their means, and any pair of numbers is in the order of the terminations.", "The slab is bare and stoichiometric. A learned potential (PET-OMat) chose its cut and starting positions, from which r²SCAN relaxed it, with its middle held. A reconstruction may have been missed, and no other thickness was tried.", "The remaining notes are on the crystal's structure and ground state.", "r²SCAN puts the magnetic metals Cr, Fe and Co too low in energy beside many of their compounds, so one that has been made can seem unstable, most of all where that element is among its competing phases.", "r²SCAN can give a metal moments that are too large, or that the real one lacks, and can choose the wrong order."], "values": {"mean_surface_energy_J_per_m2": 2.59, "work_function_eV": [3.65, 4.48], "mean_tensile_surface_stress_averaged_over_directions_N_per_m": 0.0, "outer_atoms_move_out_from_slab_middle_A": [{"Cr": 0.0, "V": -0.07}, {"V": -0.13}], "moment_within_spheres_of_topmost_atoms_μB": [{"Cr": 3.18}, {"Cr": 3.15}], "their_moment_within_spheres_in_the_crystal_μB": [{"Cr": 1.82}, {"Cr": 1.82}]}, "structure": {"cell": {"a": 4.698, "c": 4.699}, "sites": [["V", "4j", 0.247, 0, 0], ["Cr", "2f", 0.5, 0.5, 0.25], ["Ge", "2c", 0, 0.5, 0]], "relaxed_in": "r²SCAN", "starting_structure": "a calculated one from the Open Quantum Materials Database", "slab": {"atoms": 64, "thickness_A": 13.3, "surface_cell": {"a": 8.14, "b": 8.14, "gamma": 70.5}}}, "ground_state": {"method": "r²SCAN", "program": "dft", "energy_above_hull_meV_per_atom": 19, "magnetic_order": "antiferromagnetic"}, "notes_on_the_results": {"notes": ["Another cut of this face gives 2.48 J/m², as the mean of its two sides."]}, "run_times": {"this_property": ["The learned potential PET-OMat, first guess at the structure, which DFT may not use (16 atoms): 13 s on 4 vCPUs (AMD EPYC).", "The learned potential PET-OMat, screening and relaxations of candidate slabs, 3 runs (at most 96 atoms): from 58 s (1 face) to 4.3 min (10 faces) on 16 vCPUs (AMD EPYC), summing to 6.7 min.", "r²SCAN relaxation in a fixed cell, 6 runs (spin-polarised, cell with vacuum): from 4.4 min (48 atoms, 36 k-points, 6 steps) to 20 min (64 atoms, 25 k-points, 9 steps) on 16 vCPUs (Intel Xeon), summing to 61 min.", "r²SCAN single point, 9 runs (spin-polarised): from 40 s (16 atoms, 1,134 k-points) to 12 min (64 atoms, 49 k-points, cell with vacuum) on 16 vCPUs, summing to 45 min.", "Together these used 30 vCPU-hours.", "These runs were for 6 cuts of its faces together."]}}